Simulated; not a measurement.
{"formula": "Li2PbHgBr6", "space_group": "R3", "property": "spin–orbit splittings at the band edges", "method": {"name": "r²SCAN with spin–orbit coupling", "program": "dft", "known_error": "In our tests on 11 semiconductors with no atom heavier than tellurium, r²SCAN's split-off energies were typically 5% under the measured ones (in Carrier and Wei, arXiv:cond-mat/0403409), while its gaps are usually too narrow, and its spin splittings have had only one test against measurement (Sakano et al., arXiv:1205.3005)."}, "notes": ["The bands, and so the gap, were made self-consistent with spin–orbit coupling, with no atom moved.", "Coordinates of k are in the reciprocal axes of the conventional cell.", "The remaining notes are on the crystal's structure and ground state.", "Without spin–orbit coupling, the gap in r²SCAN+rVV10 of a halide of Tl or Pb is typically about 10% too narrow.", "With spin–orbit coupling a gap in r²SCAN+rVV10 is usually too narrow, so it needn't be nearer the real one than the gap without."], "structure": {"cell": {"a": 7.055, "c": 19.093}, "sites": [["Li", "3a", 0, 0, 0], ["Li", "3a", 0, 0, 0.4954], ["Pb", "3a", 0, 0, 0.6957], ["Hg", "3a", 0, 0, 0.1969], ["Br", "9b", 0.0005, 0.3577, 0.2531], ["Br", "9b", 0.0103, 0.6209, 0.7577]], "relaxed_in": "r²SCAN+rVV10", "starting_structure": "a calculated one from the Alexandria database"}, "values": {"r²SCAN_gap_without_the_coupling_eV": 2.38, "r²SCAN_gap_with_the_coupling_eV": 2.24, "valence_top_at": "near k = (0.3, −0.21, 0.59)", "conduction_bottom_at": "near k = (0.47, −0.06, 0.38)", "valence_spin_splitting_meV": 97, "conduction_spin_splitting_meV": 37, "conduction_spin_splitting_coefficient_α_eV_Å": 0.32}, "ground_state": {"method": "r²SCAN+rVV10", "program": "dft", "energy_above_hull_meV_per_atom": 43, "magnetic_order": "none"}, "notes_on_the_results": {"notes": ["Without the coupling, neither edge is a threefold level that lies clear of the other bands, so no split-off energy is given.", "Spins at the valence edge: the band's two branches lie 97 meV apart. The edge is a valley away from the k-points at which time reversal makes them meet, so it has no linear coefficient. Of such points the band comes nearest to the edge at the zone-boundary point k = (0, 0.5, 1), 129 meV lower, near which its branches part by 2αk, with α of 0.38 eV Å roughly along [1 3 1], 0.15 roughly along [2 3 −2], and next to nothing at right angles to both.", "Spins at the conduction edge: the band's two branches lie 37 meV apart. The edge lies 0.085 Å⁻¹ from the zone-boundary point k = (0.5, 0, 0.5), where time reversal makes them meet, and 9.6 meV lower than the band there. Near that point they part by 2αk, with a linear coefficient α of 0.32 eV Å roughly along [3 1 0], 0.08 roughly along [1 3 0], and next to nothing at right angles to both. The edge's offset is partly in a direction with less splitting, and parts the levels only as 0.060 Å⁻¹ would at the largest α. The spins keep mostly to one axis, roughly along [1 1 0]. Their component along it makes up 93% of their squared length, with each direction of k weighted by its splitting squared. The points that are equivalent to it, or nearly, have other axes, and over them all the share is 47%. Rashba's pattern makes up 24% of the spins' squared length, with the same weights."]}, "run_times": {"this_property": ["r²SCAN single point, 2 runs (10 atoms): 10 s (50 k-points) and 41 s (162 k-points) on 4 vCPUs (Intel Xeon).", "r²SCAN single point with band energies, 3 runs (10 atoms, 50 k-points): from 17 s (bands at 23 k-points) to 30 s (bands at 42 k-points) on 4 vCPUs (Intel Xeon), summing to 68 s.", "r²SCAN+SOC single point with band energies (10 atoms, 50 k-points, with a search for the band edges over many further k-points): 34 s on 16 vCPUs (Intel Xeon).", "Together these used 17 vCPU-minutes."]}}